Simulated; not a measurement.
{"formula": "CaTi2O(PO4)2", "space_group": "Pnma", "property": "electric field gradients and quadrupole couplings", "method": {"name": "r²SCAN+U (U = 1.4 eV on Ti)", "program": "dft", "known_error": "In our tests on 74 crystals, none a known magnet or with a U, 83 quadrupole couplings lay typically 10% from the measured ones, but small ones can be far off, and in four salts with nearly degenerate d orbitals Fe's Mössbauer splittings were mostly 1.6 to 3 times too large."}, "notes": ["The gradients are for atoms at rest. Vzz is the tensor's principal value of largest size. A coupling is the size of eQVzz/h, for the isotope's tabulated quadrupole moment Q (Stone, IAEA, INDC(NDS)-0833, 2021). A site's number counts its element's sites in the structure's order.", "The gradients are those of the magnetic state, whose order, uneven filling of the orbitals or slight distortion can give a site a gradient or an asymmetry that the structure's symmetry forbids. Where it makes a site's atoms differ, the largest is given. An NQR line leaves out the hyperfine field of that order, which would split it.", "The remaining notes are on the crystal's structure and ground state.", "r²SCAN+U can choose the wrong magnetic order, or give one to a crystal that really has none.", "A U can give moments to a compound with one d electron that really has none, as it does the metal SrVO₃, and VO₂, whose ions really pair."], "caution": "The crystal's structure or ground state is in some doubt; see the notes after the results.", "structure": {"cell": {"a": 14.327, "b": 6.551, "c": 7.379}, "sites": [["Ca", "4c", 0.2192, 0.25, 0.1071], ["Ti", "4a", 0, 0, 0], ["Ti", "4c", 0.12, 0.25, 0.6516], ["P", "4c", 0.3113, 0.25, 0.6203], ["P", "4c", 0.4296, 0.25, 0.1377], ["O", "4c", 0.007, 0.25, 0.499], ["O", "4c", 0.065, 0.25, 0.8845], ["O", "4c", 0.24, 0.25, 0.464], ["O", "4c", 0.2524, 0.25, 0.7937], ["O", "4c", 0.4756, 0.25, 0.3301], ["O", "8d", 0.1268, 0.5565, 0.1144], ["O", "8d", 0.1356, 0.5647, 0.6258]], "relaxed_in": "r²SCAN+U (U = 1.4 eV on Ti)", "starting_structure": "a calculated one from the Materials Project"}, "values": {"sites": {"Ca": {"Vzz_1e21_V_per_m2": 1.26, "asymmetry": 0.49, "isotope": "43Ca", "quadrupole_coupling_size_MHz": 1.24, "highest_NQR_line_MHz": 0.26}, "Ti1": {"Vzz_1e21_V_per_m2": 7.13, "asymmetry": 0.7, "Vzz_axis": "towards a neighbouring O", "isotope": "49Ti", "quadrupole_coupling_size_MHz": 42.6, "highest_NQR_line_MHz": 8.65}, "Ti2": {"Vzz_1e21_V_per_m2": 7.68, "asymmetry": 0.22, "Vzz_axis": "at 20° to its shortest bond (to O)", "isotope": "49Ti", "quadrupole_coupling_size_MHz": 45.8, "highest_NQR_line_MHz": 9.77}, "P1": {"Vzz_1e21_V_per_m2": 0.92, "asymmetry": 0.27}, "P2": {"Vzz_1e21_V_per_m2": 2.12, "asymmetry": 0.76}, "O1": {"Vzz_1e21_V_per_m2": 9.21, "asymmetry": 0.18, "isotope": "17O", "quadrupole_coupling_size_MHz": 5.7, "highest_NQR_line_MHz": 1.7}, "O2": {"Vzz_1e21_V_per_m2": -1.41, "asymmetry": 0.68, "isotope": "17O", "quadrupole_coupling_size_MHz": 0.87, "highest_NQR_line_MHz": 0.243}, "O3": {"Vzz_1e21_V_per_m2": 8.43, "asymmetry": 0.48, "isotope": "17O", "quadrupole_coupling_size_MHz": 5.22, "highest_NQR_line_MHz": 1.5}, "O4": {"Vzz_1e21_V_per_m2": 8.14, "asymmetry": 0.38, "isotope": "17O", "quadrupole_coupling_size_MHz": 5.04, "highest_NQR_line_MHz": 1.47}, "O5": {"Vzz_1e21_V_per_m2": 7.72, "asymmetry": 0.59, "isotope": "17O", "quadrupole_coupling_size_MHz": 4.78, "highest_NQR_line_MHz": 1.35}, "O6": {"Vzz_1e21_V_per_m2": 8.7, "asymmetry": 0.31, "isotope": "17O", "quadrupole_coupling_size_MHz": 5.39, "highest_NQR_line_MHz": 1.59}, "O7": {"Vzz_1e21_V_per_m2": 8.36, "asymmetry": 0.31, "isotope": "17O", "quadrupole_coupling_size_MHz": 5.17, "highest_NQR_line_MHz": 1.52}}}, "ground_state": {"method": "r²SCAN+U", "program": "dft", "energy_above_hull_meV_per_atom": 0, "magnetic_order": "ferromagnetic", "kind_of_order_is_decided_in_this_method": false}, "notes_on_the_results": {"notes": ["The remaining notes are on the crystal's structure and ground state.", "The magnetic order is undecided, since the lowest states are too close to rank with confidence.", "The electrons with a U may settle in several states, and this is the lowest that a search found in this cell."]}, "run_times": {"this_property": ["r²SCAN+U single point with electric field gradients (56 atoms, 60 k-points, spin-polarised): 65 s on 16 vCPUs (AMD EPYC)."]}}